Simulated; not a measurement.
{"formula": "CaAl2SiO6", "space_group": "Cc", "property": "phonon spectrum", "method": {"name": "harmonic phonons by finite displacements in r²SCAN", "program": "The DFT code for the forces and phonopy 4.13 for the interpolation, with our own scripts for the force constants and sums", "known_error": "In our tests of r²SCAN on insulators without moments, the highest optical frequency at Γ, without any longitudinal shift, was typically 1.3% from the measured one (91 crystals) and the entropy at 298 K 1.2% (62), with nine in ten within about 6 and 4%, but one soft polar mode was 30% too low."}, "notes": ["The force constants are from frozen waves at 6 distinct wavevectors, on a superlattice that is at least 10 Å across.", "The LO–TO splitting is from Born charges and ε∞ found by perturbation theory with r²SCAN.", "The optical frequencies at Γ are without the shift of the longitudinal modes.", "The sums over the modes are given whether or not the crystal survives to each temperature, and leave out anharmonicity and thermal expansion.", "An instability between the calculated wavevectors could be missed, as could a weak one to a uniform strain.", "The Debye temperature is that of a Debye spectrum with the same mean frequency, and can lie far from the usual one, which rests on the sound waves.", "The dispersion's lines are in the reciprocal axes of the conventional cell, and run from Γ up to the wave that doubles the primitive cell. A point with * is interpolated, which is least sure for the lowest branches, and can make a real mode imaginary. At ζ = 0 the longitudinal modes have their shift for that direction.", "Wavevectors q are in the reciprocal axes of the conventional cell.", "The remaining notes are on the crystal's structure and ground state.", "The gap in r²SCAN is typically 20 to 30% too narrow, by our tests."], "caution": "The crystal's structure or ground state is in some doubt; see the notes after the results.", "values": {"has_imaginary_modes": false, "highest_frequency_cm-1": 1092, "optical_frequencies_at_gamma_cm-1": [142, 154, 175, 187, 202, 207, 208, 232, 239, 249, 268, 268, 272, 278, 294, 314, 325, 326, 336, 340, 344, 358, 367, 376, 377, 392, 409, 414, 423, 428, 440, 469, 476, 493, 519, 521, 546, 550, 564, 568, 574, 628, 644, 666, 725, 727, 749, 828, 832, 863, 879, 921, 931, 969, 1022, 1025, 1033], "highest_longitudinal_frequency_at_gamma_cm-1": 1091, "frequencies_at_zone_boundary_cm-1": {"q = (1/2, 1/2, 0)": [105, 114, 122, 133, 169, 178, 189, 197, 202, 211, 228, 232, 248, 258, 269, 271, 287, 292, 307, 315, 321, 327, 352, 357, 365, 373, 383, 383, 402, 407, 416, 425, 443, 456, 463, 476, 490, 512, 521, 541, 545, 563, 576, 597, 629, 658, 679, 723, 731, 791, 832, 846, 863, 889, 926, 933, 970, 1028, 1030, 1084], "q = (1, 0, 0)": [120, 138, 141, 157, 164, 172, 185, 199, 202, 214, 233, 239, 255, 259, 273, 275, 304, 308, 309, 314, 323, 332, 337, 340, 355, 358, 377, 386, 407, 414, 416, 439, 440, 449, 451, 482, 488, 512, 514, 528, 529, 533, 571, 619, 659, 671, 679, 718, 738, 784, 814, 846, 867, 899, 925, 930, 971, 1009, 1041, 1092], "q = (1/2, 1/2, 1/2)": [125, 154, 158, 162, 171, 181, 182, 207, 217, 230, 232, 250, 260, 278, 280, 283, 299, 308, 320, 330, 332, 337, 341, 352, 360, 361, 370, 373, 387, 395, 400, 423, 428, 442, 461, 471, 491, 500, 519, 536, 568, 574, 581, 601, 642, 653, 679, 682, 747, 749, 822, 842, 901, 908, 917, 943, 1002, 1017, 1029, 1059], "q = (0, 0, 1/2)": [135, 135, 151, 151, 179, 179, 191, 191, 215, 215, 244, 244, 270, 270, 282, 282, 299, 299, 313, 313, 334, 334, 346, 346, 352, 352, 373, 373, 388, 388, 421, 421, 438, 438, 463, 463, 498, 498, 534, 534, 571, 571, 614, 614, 645, 645, 674, 674, 747, 747, 829, 829, 907, 907, 927, 927, 1009, 1009, 1045, 1045], "q = (1, 0, 1/2)": [158, 158, 176, 176, 191, 191, 196, 196, 221, 221, 240, 240, 261, 261, 278, 278, 300, 300, 319, 319, 326, 326, 341, 341, 364, 364, 375, 375, 398, 398, 431, 431, 442, 442, 465, 465, 500, 500, 519, 519, 559, 559, 588, 588, 622, 622, 699, 699, 749, 749, 835, 835, 908, 908, 919, 919, 1016, 1016, 1045, 1045]}, "dispersion_cm-1": {"(ζ, 0, 0)": {"ζ = 0": [0, 0, 0, 142, 158, 179, 194, 201, 207, 207, 233, 239, 249, 268, 270, 273, 278, 297, 314, 325, 329, 338, 340, 356, 367, 376, 377, 381, 392, 414, 423, 424, 428, 455, 469, 478, 493, 519, 523, 547, 550, 568, 574, 593, 630, 644, 666, 725, 727, 826, 832, 841, 865, 879, 921, 931, 990, 1025, 1033, 1069], "ζ = 1/2*": [77, 92, 144, 149, 158, 170, 177, 193, 199, 224, 227, 229, 257, 260, 277, 279, 292, 299, 308, 308, 328, 333, 340, 353, 365, 370, 382, 385, 407, 408, 413, 432, 433, 458, 462, 484, 490, 512, 518, 534, 538, 554, 572, 598, 641, 652, 686, 722, 731, 812, 824, 841, 865, 887, 923, 931, 979, 1018, 1037, 1081], "ζ = 1": [120, 138, 141, 157, 164, 172, 185, 199, 202, 214, 233, 239, 255, 259, 273, 275, 304, 308, 309, 314, 323, 332, 337, 340, 355, 358, 377, 386, 407, 414, 416, 439, 440, 449, 451, 482, 488, 512, 514, 528, 529, 533, 571, 619, 659, 671, 679, 718, 738, 784, 814, 846, 867, 899, 925, 930, 971, 1009, 1041, 1092]}, "(0, ζ, 0)": {"ζ = 0": [0, 0, 0, 142, 154, 175, 187, 203, 207, 208, 232, 239, 254, 267, 272, 277, 293, 294, 316, 326, 330, 336, 340, 344, 358, 370, 377, 380, 392, 409, 416, 424, 433, 440, 476, 486, 516, 521, 546, 546, 552, 564, 569, 617, 628, 660, 666, 727, 731, 749, 828, 843, 863, 899, 931, 937, 969, 1022, 1029, 1091], "ζ = 1/2*": [91, 105, 138, 153, 156, 173, 179, 193, 208, 210, 225, 232, 253, 262, 266, 274, 294, 300, 305, 310, 320, 333, 342, 354, 366, 369, 385, 389, 400, 406, 420, 426, 430, 448, 474, 483, 490, 513, 524, 533, 541, 554, 574, 617, 648, 667, 672, 723, 735, 760, 825, 845, 863, 901, 928, 933, 971, 1014, 1039, 1089], "ζ = 1": [120, 138, 141, 157, 164, 172, 185, 199, 202, 214, 233, 239, 255, 259, 273, 275, 304, 308, 309, 314, 323, 332, 337, 340, 355, 358, 377, 386, 407, 414, 416, 439, 440, 449, 451, 482, 488, 512, 514, 528, 529, 533, 571, 619, 659, 671, 679, 718, 738, 784, 814, 846, 867, 899, 925, 930, 971, 1009, 1041, 1092]}, "(0, 0, ζ)": {"ζ = 0": [0, 0, 0, 142, 156, 175, 188, 201, 207, 207, 234, 239, 249, 268, 270, 278, 285, 295, 314, 325, 326, 337, 340, 347, 365, 367, 376, 379, 395, 414, 419, 423, 428, 466, 469, 493, 517, 519, 541, 550, 560, 568, 574, 596, 635, 644, 666, 725, 727, 760, 831, 832, 879, 881, 921, 969, 994, 1025, 1033, 1050], "ζ = 1/4*": [79, 86, 136, 143, 161, 191, 197, 204, 211, 226, 226, 254, 254, 261, 266, 277, 281, 300, 307, 312, 325, 326, 344, 350, 353, 366, 385, 388, 399, 408, 411, 424, 425, 455, 464, 487, 502, 507, 533, 546, 558, 583, 587, 603, 633, 654, 661, 705, 737, 757, 829, 832, 891, 893, 922, 952, 1002, 1018, 1038, 1049], "ζ = 1/2": [135, 135, 151, 151, 179, 179, 191, 191, 215, 215, 244, 244, 270, 270, 282, 282, 299, 299, 313, 313, 334, 334, 346, 346, 352, 352, 373, 373, 388, 388, 421, 421, 438, 438, 463, 463, 498, 498, 534, 534, 571, 571, 614, 614, 645, 645, 674, 674, 747, 747, 829, 829, 907, 907, 927, 927, 1009, 1009, 1045, 1045]}}, "density_of_states": {"bin_width_cm-1": 100, "percent_of_modes": [1, 12, 17, 19, 13, 11, 6, 5, 5, 6, 6]}, "mean_frequency_cm-1": 479, "mean_frequency_by_element_cm-1": {"Ca": 230, "Al": 447, "Si": 589, "O": 512}, "debye_temperature_of_the_mean_frequency_K": 919, "widest_gap_cm-1": 17, "branch_groups": [{"branches": 52, "range_cm-1": [0, 846], "kinetic_energy_percent": {"O": 58, "Al": 22, "Ca": 12}}, {"branches": 8, "range_cm-1": [863, 1092], "kinetic_energy_percent": {"O": 72, "Si": 21}}], "zero_point_energy_meV_per_atom": 89.1, "vibrational_free_energy_meV_per_atom": {"50 K": 89, "100 K": 88, "200 K": 83, "298 K": 73, "600 K": 8, "1000 K": -130}, "vibrational_entropy_J_per_K_mol_atoms": {"50 K": 0.3, "100 K": 2.1, "200 K": 7.7, "298 K": 13.4, "600 K": 27.0, "1000 K": 38.8}, "isochoric_heat_capacity_J_per_K_mol_atoms": {"50 K": 1.0, "100 K": 4.8, "200 K": 12.0, "298 K": 16.4, "600 K": 21.9, "1000 K": 23.7}, "isochoric_specific_heat_at_298_K_J_per_g_K": 0.752, "mean_on_site_force_constant_N_per_m": {"Ca": 145, "Al": 388, "Si": 728, "O": 312}, "rms_displacement_along_one_axis_at_298_K_Å": {"Ca": 0.073, "Al": 0.061, "Si": 0.057, "O": 0.072}, "rms_displacement_along_one_axis_at_0_K_Å": {"Ca": 0.046, "Al": 0.043, "Si": 0.039, "O": 0.053}, "rms_displacement_by_axis_at_298_K_Å": {"Ca": {"a": 0.083, "b": 0.066, "c": 0.072}, "Al": {"a": 0.061, "b": 0.062, "c": 0.061}, "Si": {"a": 0.055, "b": 0.058, "c": 0.057}, "O": {"a": 0.072, "b": 0.073, "c": 0.072}}}, "measured": ["Measured on CaAl2SiO6 (alloy, C2/c): Debye temperature 820 K (calorimetric, T^3 law applied to the lowest-temperature adiabatic heat capacities).", "Measured on CaAl2SiO6 (phase not stated): heat capacity 39.59 cal/(mol K) (298 K).", "Measured on CaAl2SiO6 (Ca-Al pyroxene, C2/c): heat capacity 165.7 J/(mol K) (298 K).", "Measured on CaAl(AlSi)O6 (Ca-Al pyroxene, C2/c): standard entropy 35 cal/(mol K) (298 K).", "Measured on CaAl2SiO6 (alloy, C2/c): standard entropy 135.3 J/(mol K) (298.15 K, adiabatic calorimetry).", "Measured on CaAl2SiO6 (Ca-Al pyroxene, C2/c): standard entropy 141.4 J/(mol K) (298 K)."], "structure": {"cell": {"a": 9.631, "b": 8.631, "c": 5.268, "beta": 105.91}, "sites": [["Ca", "4a", 0, 0.1866, 0], ["Al", "4a", 0.0081, 0.4107, 0.5208], ["Al", "4a", 0.2972, 0.402, 0.9695], ["Si", "4a", 0.2223, 0.0963, 0.5418], ["O", "4a", 0.1065, 0.4266, 0.8833], ["O", "4a", 0.1402, 0.2576, 0.4626], ["O", "4a", 0.1626, 0.0111, 0.7714], ["O", "4a", 0.3737, 0.4742, 0.7329], ["O", "4a", 0.3719, 0.2226, 0.0802], ["O", "4a", 0.3973, 0.0898, 0.634]], "relaxed_in": "r²SCAN", "starting_structure": "a calculated one from the Materials Project"}, "ground_state": {"method": "r²SCAN", "program": "dft", "energy_above_hull_meV_per_atom": 56, "magnetic_order": "none"}, "notes_on_the_results": {"notes": ["The zone's boundary is listed only where a wave doubles the cell. The softest mode there has 35% of its kinetic energy on O, 28% on Ca, 25% on Al and 13% on Si.", "The remaining notes are on the crystal's structure and ground state.", "Another structure of this formula, one from the Materials Project in space group C2, lies 36 meV per atom below the crystal."]}, "run_times": {"this_property": ["r²SCAN single point, 61 runs (20 atoms, 64 k-points): 13 to 37 s each on 4 vCPUs (AMD EPYC), summing to 23 min.", "r²SCAN single point, 210 runs (40 atoms, 32 k-points): 10 to 23 s each on 16 vCPUs, summing to 50 min.", "r²SCAN DFPT permittivity and Born charges with their ground state (20 atoms, 45 k-points, further k-points of its own for the field's response): 16 s on 16 vCPUs (AMD EPYC).", "phonopy, phonon spectrum and thermal properties from given force constants (20 atoms): 5 s on 4 vCPUs (AMD EPYC).", "phonopy, phonon density of states from given force constants (20 atoms): 3 s on 4 vCPUs (AMD EPYC).", "phonopy, phonon dispersion from given force constants (20 atoms): 2 s on 4 vCPUs (AMD EPYC).", "Together these used 15 vCPU-hours."]}}